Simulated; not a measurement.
{"formula": "TlFeF4", "space_group": "C2/c", "property": "band gap and magnetic moments under pressure", "method": {"name": "r²SCAN+U (U = 2.5 eV on Fe), from cells of slightly less and more volume with the shape and atoms relaxed, at 0 K", "program": "dft", "known_error": "In our tests of r²SCAN on nine mostly stiff crystals without moments, the gap's dE/d ln V was on average 1.0 eV from the measured one and its dE/dP 7 meV per GPa, though a soft crystal's error per GPa can be many times that, and those tests say nothing of a magnet's slopes."}, "notes": ["The slopes leave out spin–orbit coupling, which can change them.", "The remaining notes are on the crystal's structure and ground state.", "In our tests on five chlorides and bromides, the gap in r²SCAN with a U was up to 1.5 eV too narrow. We have tested no fluoride, whose gap may be several eV too narrow.", "r²SCAN+U can choose the wrong magnetic order, or give one to a crystal that really has none."], "values": {"gap_slope_with_pressure_meV_per_GPa": -101, "gap_slope_with_log_volume_eV": 3.71, "least_direct_gap_slope_with_log_volume_eV": 3.71, "log_moment_slope_with_log_volume": 0.0, "hydrostatic_bulk_modulus_GPa": 36.8}, "structure": {"cell": {"a": 13.617, "b": 5.259, "c": 5.384, "beta": 110.25}, "sites": [["Tl", "4e", 0, 0.2342, 0.25], ["Fe", "4c", 0.25, 0.25, 0], ["F", "8f", 0.1081, 0.3484, 0.8985], ["F", "8f", 0.2158, 0.0514, 0.6718]], "relaxed_in": "r²SCAN+U (U = 2.5 eV on Fe)", "starting_structure": "a calculated one from the Open Quantum Materials Database"}, "ground_state": {"method": "r²SCAN+U", "program": "dft", "energy_above_hull_meV_per_atom": 0, "band_gap_eV": 2.8, "band_gap_with_spin_orbit_eV": 2.79, "magnetic_order": "antiferromagnetic"}, "notes_on_the_results": {"notes": ["With 2% less and more volume (steps of 0.02 in ln V), and the shape and atoms relaxed, in the same magnetic order, the pressure changes by +0.79 and −0.68 GPa, which is a bulk modulus of 36.8 GPa. Each 1% of volume changes a by 0.14%, b by 0.29% and c by 0.43%, and the angles too.", "The r²SCAN+U gap changes by −77 meV when squeezed and by +72 meV when stretched, so dE/d ln V is 3.71 eV and dE/dP is −100.8 meV per GPa.", "The gap stays direct, so the least direct gap has nearly the same slope.", "The integral of the spin density's size, which is 0.79 μB per atom, changes by −0.01% when squeezed and by 0.00% when stretched, so d ln m/d ln V is 0.00."]}, "run_times": {"this_property": ["r²SCAN+U relaxation in a fixed cell, 9 runs (12 atoms, 200 k-points, spin-polarised): from 29 s (1 step) to 82 s (4 steps) on 16 vCPUs (Intel Xeon), summing to 7.6 min.", "r²SCAN+U single point with band energies, 3 runs (12 atoms, 200 k-points, spin-polarised): from 26 s (bands at 108 k-points) to 41 s (bands at 110 k-points) on 16 vCPUs (Intel Xeon), summing to 96 s.", "Together these used 2.4 vCPU-hours."]}}